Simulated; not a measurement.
{"formula": "CsGeCl3", "space_group": "R3m", "property": "relaxed structure and ground state", "method": {"name": "vdW-DF-cx", "program": "VASP 6.6.1", "in_general": "The crystal is relaxed with density functional theory in VASP, a plane-wave PAW code, using vdW-DF-cx, a nonlocal van der Waals functional, with spin. DFT starts from a learned potential's guess (PET-MAD or PET-OMat) where that lies near the starting structure, and from the starting structure too where the guess goes far. A few collinear magnetic orders are tried wherever a moment survives, and the relaxation keeps the starting symmetry unless such an order lowers it. All this is at 0 K, for perfectly ordered crystals, without zero-point energy, spin–orbit coupling or a Hubbard U. VASP gives the energies, forces and stresses, and our own optimiser moves the atoms and the cell, with the stress corrected for the finite cutoff."}, "values": {"volume_Å3_per_atom": 30.77, "density_g_per_cm3": 3.37, "formation_energy_eV_per_atom": -1.517, "band_gap_eV": 1.63, "least_direct_gap_eV": 1.63, "magnetic_order": "none"}, "structure": {"cell": {"a": 7.561, "c": 9.322}, "sites": [["Cs", "3a", 0, 0, 0], ["Ge", "3a", 0, 0, 0.4847], ["Cl", "9b", 0.1551, 0.8449, 0.3453]], "relaxed_in": "vdW-DF-cx", "starting_structure": "a calculated one from the Materials Project", "before_relaxation": {"space_group": "R3m", "cell": {"a": 7.694, "c": 9.535}, "sites": [["Cs", "3a", 0, 0, 0], ["Ge", "3a", 0, 0, 0.4829], ["Cl", "9b", 0.1506, 0.8494, 0.351]]}}, "notes_on_the_results": {"notes": ["Relaxed CsGeCl₃: space group R3m, 5 atoms in the primitive cell, 30.77 Å³ per atom, 3.37 g/cm³", "Neighbours: Cs has 12 Cl (6 at 3.79, 3 at 3.80 and 3 at 3.81 Å) [CsCl₁₂ cuboctahedron]. Ge has 6 Cl (3 at 2.41 and 3 at 2.95 Å) [GeCl₃ trigonal pyramid]. Cl has 2 Ge at 2.41 and 2.95 Å (175° apart) and 4 Cs (2 at 3.79, 1 at 3.80 and 1 at 3.81 Å).", "Formation energy: −1.517 eV per atom, from bcc Cs (space group Im-3m), Ge (space group Fd-3m) and Cl₂ molecules.", "Magnetism: no moments survive from a start with parallel spins.", "Band gap (vdW-DF-cx): 1.63 eV, direct, at the zone-boundary point k = (0, 0, 1.5). Here k is in the reciprocal axes of the conventional cell."]}, "run_times": {"this_calculation": ["VASP, vdW-DF-cx single point, 2 runs (5 atoms): 27 s (32 k-points, spin-polarised, light settings) and 37 s (128 k-points) on 16 vCPUs (AMD EPYC).", "The learned potential PET-OMat, finite-difference Hessian to precondition DFT's relaxation (5 atoms): 8 s on 4 vCPUs (Intel Xeon).", "VASP, vdW-DF-cx relaxation (5 atoms, 32 k-points, 4 steps): 80 s on 16 vCPUs (AMD EPYC).", "VASP, vdW-DF-cx single point with band energies (5 atoms, 54 k-points, bands at 86 k-points): 1.8 min on 16 vCPUs (AMD EPYC).", "Together these used 68 vCPU-minutes."]}}